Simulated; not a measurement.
{"formula": "Cs2RbTaPo4", "space_group": "I-42m", "property": "spin–orbit splittings at the band edges", "method": {"name": "r²SCAN with spin–orbit coupling", "program": "dft", "known_error": "In our tests on 11 semiconductors with no atom heavier than tellurium, r²SCAN's split-off energies were typically 5% under the measured ones (in Carrier and Wei, arXiv:cond-mat/0403409), while its gaps are usually too narrow, and its spin splittings have had only one test against measurement (Sakano et al., arXiv:1205.3005)."}, "notes": ["The bands, and so the gap, were made self-consistent with spin–orbit coupling, with no atom moved.", "Coordinates of k are in the reciprocal axes of the conventional cell.", "The remaining notes are on the crystal's structure and ground state.", "One compound that might be among its lowest competing phases, Ta₂₁Po₁₃ (structure by analogy, space group P6mm, with 136 atoms in its primitive cell), went uncalculated, so the energy above the hull may be too low.", "Nearly all the compounds of Po from which the hull is built are copies of like elements' compounds, so a missing competing phase is likelier than usual.", "Without spin–orbit coupling, the gap in r²SCAN+rVV10 of a compound of Pb, Bi or Po can be far wider than the real one, as it is in PbTe and Bi₂Te₃.", "With spin–orbit coupling a gap in r²SCAN+rVV10 is usually too narrow, so it needn't be nearer the real one than the gap without."], "structure": {"cell": {"a": 9.248, "c": 8.839}, "sites": [["Cs", "4c", 0, 0.5, 0], ["Rb", "2a", 0, 0, 0], ["Ta", "2b", 0, 0, 0.5], ["Po", "8i", 0.1694, 0.1694, 0.3236]], "relaxed_in": "r²SCAN+rVV10", "starting_structure": "a guess, made by putting other elements into another crystal's structure, with its cell estimated from like compounds, by learned potentials and a fit to DFT's volumes"}, "values": {"r²SCAN_gap_without_the_coupling_eV": 1.44, "r²SCAN_gap_with_the_coupling_eV": 1.0, "valence_top_at": "near k = (0.98, 0, 0)", "conduction_bottom_at": "near k = (0.98, 0, 0)", "valence_spin_splitting_meV": 5, "valence_spin_splitting_coefficient_α_eV_Å": 0.18, "conduction_spin_splitting_meV": 5, "conduction_spin_splitting_coefficient_α_eV_Å": 0.17}, "ground_state": {"method": "r²SCAN+rVV10", "program": "dft", "energy_above_hull_meV_per_atom": 23, "magnetic_order": "none"}, "notes_on_the_results": {"notes": ["Without the coupling, the valence edge at the zone-boundary point k = (1, 0, 0) has three levels within 92 meV. With it, the second pair of levels there lies 30 meV lower than the first, and the third 1.10 eV lower. The closest fit to one threefold level has a split-off energy of 1.08 eV. That doesn't count as a value, since without the coupling another level lies 962 meV lower, and the coupling here may be strong enough to mingle the two.", "Without the coupling, the conduction edge isn't a threefold level that lies clear of the other bands, so it gets no split-off energy.", "Spins at the valence edge: the band's two branches lie 5.1 meV apart. The edge lies 0.014 Å⁻¹ from the zone-boundary point k = (1, 0, 0), where time reversal makes them meet, and 1.4 meV higher than the band there. Near that point they part by 2αk, with a linear coefficient α of 0.18 eV Å across [0 0 1] and next to nothing along it. The two branches carry next to no spin. What they have is about 6% of a full spin, and its share on one axis, 50%, doesn't count.", "Spins at the conduction edge: the band's two branches lie 5.0 meV apart. The edge lies 0.014 Å⁻¹ from the zone-boundary point k = (1, 0, 0), where time reversal makes them meet, and 1.2 meV lower than the band there. Near that point they part by 2αk, with a linear coefficient α of 0.17 eV Å across [0 0 1] and next to nothing along it. The spins turn the opposite way to k as k goes round the point, in Dresselhaus's pattern. Their component along any one axis makes up at most 50% of their squared length, with each direction of k weighted by its splitting squared. Rashba's pattern makes up 0% of the spins' squared length, with the same weights."]}, "run_times": {"this_property": ["r²SCAN single point, 2 runs (8 atoms): 16 s (3×3×3 k-mesh) and 26 s (5×5×5 k-mesh) on 4 vCPUs (Intel Xeon).", "r²SCAN single point with band energies, 2 runs (8 atoms, 3×3×3 k-mesh): 30 s (bands at 3 k-points) and 48 s (bands at 38 k-points) on 4 vCPUs (Intel Xeon).", "r²SCAN+SOC single point with band energies (8 atoms, 3×3×3 k-mesh, with a search for the band edges over many further k-points): 1.8 min on 16 vCPUs (AMD EPYC).", "Together these used 37 vCPU-minutes."]}}